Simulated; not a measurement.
{"step": "SiF3I* → SiF3* + I*", "face": "tetragonal MoSi₂(110)", "about": "Part of a network of reactions for the thermal atomic layer deposition of MoSi2 on itself. The slab was cut from the crystal at rev-vdW-DF2's lattice (a = 3.215, c = 7.867 Å), and is 6.8 Å thick, with its lowest 50% of atoms held and Mo and Si outermost. In rev-vdW-DF2 its surface energy is 8% above that of the lowest face that was tried, (112), at chemical potentials midway between those of the film's equilibria with its two neighbouring solids. In rev-vdW-DF2's tests of this slab with Cl, CO and an adatom, a finer k-mesh than the energies' moved an energy of adsorption by up to 0.005 eV (0.2%), a wider cell (where the site was the same) by 0.007 eV (0.3%), and more held layers by 0.04 eV (2.1%), where the percentages are of those energies' mean size. The film is taken to be this form of the crystal, though it may grow in another, or be amorphous.", "method": "Plane-wave PAW DFT in our DFT code. rev-vdW-DF2 made the structures and vibrations, from starts that learned potentials proposed, and r²SCAN+rVV10, optB88-vdW and RPBE are single points on those structures. optB88-vdW is close kin to rev-vdW-DF2, so their agreement shows little, and RPBE has no dispersion, so it binds large fragments too weakly. A star marks what is adsorbed. Each fragment is alone in its cell on a clean face, where a film that grows is crowded and rough. Energies are electronic, with no zero-point energy unless they say so. The slab is Mo28Si56, with its lowest 42 atoms held, in a cell of 1.25 nm² by 25 Å, with a dipole correction. Its k-mesh is 2×2 shifted for structures and 3×3 for energies, which are extrapolated from a Gaussian smearing of 0.2 eV. Each energy had a search for lower electronic states. rev-vdW-DF2's also tested for a magnet, and the other methods have spin only where it found one. Wavenumbers are with the slab held still, so by the reduced mass the stretch of a bond to one of its atoms is too low, by up to about half where that atom is much the lighter. Reactants and products are each at their lowest found, and apart, from runs that aren't among those timed here. For a metal complex that any cycle doses, a whole silane, H2, O2, O3 and N2O, that is only among the forms in which it lands from the gas. Free molecules and solids were relaxed in rev-vdW-DF2 too, in cells and meshes of their own, and each method has one cutoff for them and the slab. Atoms count as bonded within 1.22 times the sum of their covalent radii plus 0.1 Å, and hollows of different stacking aren't told apart.", "search": "The learned potential PET-MAD began 18 scans and 40 guesses with the bonds half made, and refined the lowest, which it also tried at 24 other places. Another learned potential climbed from 32 copies of the lowest tops. DFT tried 2 of the lowest paths, and a lower one may exist. Moves between sites and conformers are taken to be faster than the step. One calculator jumped between all these structures, which is the likely cause of any warning on its trajectory's energy.", "known_errors": ["Against 15 barriers of small molecules on Ru, Rh, Ir and NiAl, derived from measurements (three are those of functionals that match molecular beams, one of them RPBE), the mean absolute error was 0.41 eV (46% of the mean size) in rev-vdW-DF2, 0.50 (55%) in r²SCAN+rVV10, 0.35 (39%) in optB88-vdW and 0.16 (18%) in RPBE. On average rev-vdW-DF2 put the 7 from the gas 0.56 eV (77%) too low, the 5 splittings on the surface 0.29 eV (31%) too low and the 3 recombinations 0.28 eV (22%) too high. In rev-vdW-DF2, 29 differences between them of over 0.2 eV (0.87 on average) were 58% off, and 86% had the right sign. So rev-vdW-DF2 missed our pass mark (0.2 eV and 25%, with differences under 50% off and 85% right in sign). RPBE met it. Trends between faces are barely tested. No measured case had a halogen, a precursor or a large ligand, or was on Mo or a silicide.", "A random 162 steps were searched again on PET-MAD alone, about three times as hard and from another seed. In rev-vdW-DF2 its top was over 0.1 eV lower (about 14% of a typical barrier) in 24, and that much higher in 11. Only 10 of the lower ones were converged saddles that lead to the products, and those were at most 0.5 eV lower.", "As a test of the program alone, VASP made r²SCAN+rVV10 single points on the same structures for 1099 steps of smaller fragments without spin. Its barriers differed from our DFT code's by a mean 0.004 eV (0.6% of their mean size), and by at most 0.03."], "outcome": "The top is a saddle that was converged on DFT's forces, with a negative curvature along its mode. DFT relaxations from its two sides gave the structures before and after it. Those could stop at 0.05 eV/Å, so either may be a shelf and no true minimum. It's the highest point of a path of several stages, not all of which DFT followed. The reactants are still whole on both sides of this saddle, so it only changes how they're bound. ", "top_above_the_reactants_eV": {"rev-vdW-DF2": 0.13, "r²SCAN+rVV10": 0.18, "optB88-vdW": 0.13, "RPBE": 0.28, "range": "0.15 eV, 83% of their mean size (0.05 eV without RPBE)"}, "top_above_the_free_molecule_eV": {"rev-vdW-DF2": -0.66, "r²SCAN+rVV10": -0.65, "optB88-vdW": -0.71, "RPBE": 0.23, "range": "0.94 eV, 167% of their mean size (0.06 eV without RPBE)", "signs": "differ, but only by RPBE's"}, "reaction_energy_eV": {"rev-vdW-DF2": -1.43, "r²SCAN+rVV10": -1.39, "optB88-vdW": -1.46, "RPBE": -1.33, "range": "0.13 eV, 9% of their mean size (0.07 eV without RPBE)", "signs": "agree"}, "rates": {"about": "By transition-state theory, at kT/h over the highest in free energy of the top and the two sides, with no tunnelling, diffusion or count of equivalent paths. Where two fragments meet, a constant is per site, and is to be multiplied by both coverages. The adsorbate's atoms vibrate harmonically on a rigid slab, with imaginary modes and those under 50 cm⁻¹ raised to that, which understates the entropy of what is loosely bound.", "°C": [200, 300, 400], "forward": {"rev-vdW-DF2_zero_point_change_to_the_top_eV": -0.02, "rev-vdW-DF2_prefactor_over_the_top_at_300_°C_per_s": "2.4e+12", "log10_rate_constant_per_s": {"rev-vdW-DF2": [11.2, 11.4, 11.6], "r²SCAN+rVV10": [10.7, 11.0, 11.2], "optB88-vdW": [11.2, 11.4, 11.6], "RPBE": [9.6, 10.1, 10.5], "range": [1.6, 1.3, 1.1], "range_without_RPBE": [0.5, 0.4, 0.4]}}, "backward": {"rev-vdW-DF2_zero_point_change_to_the_top_eV": 0.0, "rev-vdW-DF2_prefactor_over_the_top_at_300_°C_per_s": "2.5e+12", "log10_rate_constant_per_s": {"rev-vdW-DF2": [-4.2, -1.3, 0.8], "r²SCAN+rVV10": [-4.2, -1.3, 0.8], "optB88-vdW": [-4.5, -1.5, 0.5], "RPBE": [-4.7, -1.7, 0.4], "range": [0.5, 0.4, 0.4], "range_without_RPBE": [0.3, 0.2, 0.3]}}, "from_the_gas": {"about": "Of an ideal gas that is trapped at every collision, and then either leaves or takes this step, on 15 sites a nm².", "collisions_per_site_and_s_at_10_Pa": [5500.0, 5000.0, 4600.0], "log10_chance_per_collision": {"rev-vdW-DF2": [0.0, 0.0, 0.0], "r²SCAN+rVV10": [0.0, 0.0, 0.0], "optB88-vdW": [0.0, 0.0, 0.0], "RPBE": [-6.7, -6.1, -5.6], "range": [6.7, 6.1, 5.6], "range_without_RPBE": [0.0, 0.0, 0.0]}}}, "in_rev-vdW-DF2": {"apart": {"SiF3I*": "I to 1 Mo", "SiF3*": "Si to 1 Mo", "I*": "I to 1 Mo"}, "along_the_path": {"before": {"eV_against_the_top_on_the_structures_mesh": -0.13, "parting_Si2–I5_Å": 2.46, "bonded": "I to 1 Mo"}, "top": {"eV_against_the_top_on_the_structures_mesh": 0.0, "parting_Si2–I5_Å": 2.56, "bonded": "I to 1 Mo"}, "after": {"eV_against_the_top_on_the_structures_mesh": -0.75, "parting_Si2–I5_Å": 3.19, "bonded": "Si to 1 Si; F to 1 Mo; I to 1 Mo"}}, "at_the_top": {"bonds_to_the_slab_Å": {"I5–Mo(s)": [2.84]}, "own_bonds_Å": {"F1–Si2": 1.6, "Si2–F3": 1.61, "Si2–F4": 1.6, "Si2–I5": 2.56}, "bader_charge_e": -0.19, "bader_charges_e": {"F1": -0.86, "Si2": 2.68, "F3": -0.88, "F4": -0.84, "I5": -0.28}, "work_function_eV": {"clean": 4.45, "with_it": 4.59}, "d_band_centre_of_the_bonded_atoms_when_clean_eV": -0.11, "largest_move_of_a_slab_atom_Å": 0.07, "wavenumbers_cm-1": "67i 26 38 49 62 83 118 126 161 245 311 399 745 863 895", "structure_Å": "F1 0.00 0.00 3.09; Si2 -1.50 0.54 3.23; F3 -2.53 -0.59 2.72; F4 -1.78 0.60 4.80; I5 -1.70 3.05 2.75; Mo(s) -1.66 3.35 -0.08"}}, "notes": ["SiF3I* is taken as it lands from the gas, with no full bond from its Si to the slab. A form with one may be much lower, and may be the one in which it lands on another face."], "run_times": ["a search for a fragment's poses with the learned potential PET-MAD (89 atoms): 1,073 s on 16 vCPUs (Intel Xeon).", "a search for a step's saddles with the learned potential PET-MAD (89 atoms): 1,340 s on 16 vCPUs (Intel Xeon).", "rev-vdW-DF2 search for a saddle and its ends in our DFT code, with the learned potential PET-MAD choosing the steps, 2 runs (89 atoms): 644 to 4,411 s each on 16 vCPUs (Intel Xeon).", "rev-vdW-DF2 relaxation of a slab in our DFT code (84 atoms): 23 s on 16 vCPUs (AMD EPYC).", "rev-vdW-DF2 single point on a slab in our DFT code, with a search for lower electronic states, 3 runs (84 to 89 atoms): 23 to 313 s each on 16 vCPUs (AMD EPYC, Intel Xeon).", "r²SCAN+rVV10 single point on a slab in our DFT code, with a search for lower electronic states, 2 runs (84 to 89 atoms): 89 to 201 s each on 16 vCPUs (AMD EPYC, Intel Xeon).", "optB88-vdW single point on a slab in our DFT code, with a search for lower electronic states, 2 runs (84 to 89 atoms): 34 to 38 s each on 16 vCPUs (AMD EPYC).", "RPBE single point on a slab in our DFT code, with a search for lower electronic states, 2 runs (84 to 89 atoms): 37 to 48 s each on 16 vCPUs (AMD EPYC).", "searches for saddles and their ends with a learned potential, and not DFT (89 atoms): 21 s on one shared H100.", "rev-vdW-DF2 force constants of an adsorbate by finite differences in our DFT code (89 atoms): 641 s on 16 vCPUs (Intel Xeon)."]}